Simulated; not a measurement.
{"formula": "Na2AcAlH8", "space_group": "P2/m", "property": "effective masses", "method": {"name": "r²SCAN without spin–orbit coupling or phonons, as the bare bands' conductivity masses, averaged over each edge's carriers at 300 K", "program": "The DFT code and BoltzTraP2 26.3.1", "known_error": "In our tests against HSE06 with spin–orbit coupling, r²SCAN's mean masses were 8% off for the electrons of 12 semiconductors and 13% off for the holes of nine, which were mostly too light."}, "notes": ["A carrier's mass is the harmonic mean over directions.", "The distance to the next band is the least at one k-point, among the states within 0.1 eV of the edge.", "The remaining notes are on the crystal's structure and ground state.", "The gap in r²SCAN is typically 20 to 30% too narrow, by our tests."], "structure": {"cell": {"a": 4.869, "b": 4.761, "c": 6.446, "beta": 111.27}, "sites": [["Na", "2m", 0.3665, 0, 0.7129], ["Ac", "1b", 0, 0.5, 0], ["Al", "1h", 0.5, 0.5, 0.5], ["H", "2m", 0.2138, 0, 0.9806], ["H", "2n", 0.4244, 0.5, 0.7595], ["H", "4o", 0.2379, 0.2557, 0.3725]], "relaxed_in": "r²SCAN", "starting_structure": "a calculated one from the Alexandria database"}, "values": {"electron_mass_mₑ": 0.54, "electron_masses_by_direction_mₑ": {"at 11° from a": 0.26, "at 11° from the normal to the ab plane": 0.92, "along b": 1.8}, "electron_density_of_states_mass_mₑ": 0.73, "effective_density_of_conduction_states_at_300_K_per_cm3": 1.6e+19, "conduction_bottom_at": "Γ", "distance_to_the_next_conduction_band_eV": 1.58, "hole_mass_mₑ": 0.81, "hole_masses_by_direction_mₑ": {"along b": 0.52, "along a": 0.58, "normal to the ab plane": 24}, "hole_density_of_states_mass_mₑ": 1.5, "effective_density_of_valence_states_at_300_K_per_cm3": 4.8e+19, "valence_top_at": "Γ", "distance_to_the_next_valence_band_eV": 0.62}, "ground_state": {"method": "r²SCAN", "program": "dft", "energy_above_hull_meV_per_atom": 52, "magnetic_order": "none"}, "run_times": {"this_property": ["r²SCAN single point with band energies, 5 runs (12 atoms, 72 k-points): from 5 s (bands at 123 k-points) to 10 s (bands at 320 k-points) on 16 vCPUs, summing to 34 s.", "BoltzTraP2, band interpolation and Boltzmann transport (12 atoms, 2 bands, 582 irreducible k-points): 7 s on 4 vCPUs (AMD EPYC).", "Together these used 9.5 vCPU-minutes."]}}